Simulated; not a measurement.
{"formula": "Ba3SnBr2", "space_group": "Immm", "property": "Mössbauer parameters", "of": {"nucleus": "119Sn"}, "method": {"name": "r²SCAN+rVV10", "program": "dft", "known_error": "In our tests its isomer shifts missed 27 measured ones by 0.12 mm/s on average, and its splittings were typically a quarter off, and too large for tin(II)."}, "notes": ["The parameters are for atoms at rest. Velocities are for the γ ray of 23.87 keV. The splitting has the sign of eQVzz, for the excited level's tabulated quadrupole moment Q of −132 mb (Stone, IAEA, INDC(NDS)-0833, 2021).", "The isomer shift is against CaSnO₃ or SnO₂, from the density at the nucleus by a straight line that is fitted to the measured shifts of 27 sites. How well it ranks similar crystals hasn't been tested.", "Spin–orbit coupling is left out, which can move the gradients at and beside Sn. In our tests it moved some heavy elements' by next to nothing, and Bi's in Bi₂Se₃ by over half."], "caution": "The crystal's structure or ground state is in some doubt; see the notes after the results.", "values": {"sites": {"Sn": {"isomer_shift_mm_per_s": 1.99, "quadrupole_splitting_mm_per_s": 0.37, "Vzz_1e21_V_per_m2": -4.17, "asymmetry": 0.61, "Vzz_axis": "along a"}}}, "structure": {"cell": {"a": 4.999, "b": 6.823, "c": 14.264}, "sites": [["Ba", "2a", 0, 0, 0], ["Ba", "4i", 0, 0, 0.3391], ["Sn", "2d", 0.5, 0, 0.5], ["Br", "4j", 0.5, 0, 0.1671]], "relaxed_in": "r²SCAN+rVV10", "starting_structure": "a calculated one from the Alexandria database"}, "ground_state": {"method": "r²SCAN+rVV10", "program": "dft", "energy_above_hull_meV_per_atom": 35, "magnetic_order": "none"}, "notes_on_the_results": {"notes": ["By Löwdin's projections, Sn's valence shell holds 1.39 s and 3.34 p electrons, of which the p orbital along the axis of Vzz holds 1.10 electrons, and the two across it 1.12 each on average. These counts move charge from anions to cations, so they compare only between sites with like neighbours, and to about 0.03 electron. In our tests an imbalance of under 0.2 electron followed the gradient poorly. In a few test crystals an s electron was worth about +3.6 mm/s of shift, and a p electron −0.4.", "The remaining notes are on the crystal's structure and ground state.", "The ground state's bands, in r²SCAN+rVV10, touch or overlap only slightly, and that functional can close a real gap."]}, "run_times": {"this_property": ["r²SCAN+rVV10 single point with electric field gradients, 2 runs (6 atoms): 18 s (1,728 k-points) and 22 s (960 k-points) on 16 vCPUs (Intel Xeon).", "r²SCAN+rVV10 single point (6 atoms, 432 k-points): 42 s on 4 vCPUs (Intel Xeon).", "Together these used 13 vCPU-minutes."]}}